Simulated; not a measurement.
{"formula": "Sr2(CN2)Cl2", "space_group": "C2/m", "property": "point defect", "of": {"defect": "Cl on N's site"}, "method": {"name": "r²SCAN supercell at one k-point, searched from several starting structures in PBEsol, relaxed in VASP, given its energies by single points in our DFT code, corrected for its size, and set against HSE06's band edges", "program": "VASP 6.6.1 for the supercells' structures, with our DFT code for their energies, our DFT code for the band edges and the permittivity, and pydefect 0.10.1 for the correction", "known_error": "This sort of defect wasn't checked systematically, but donors' levels deeper than 0.1 eV were 0.4 eV from measured ones on average, and anion vacancies' 0.6 eV; formation energies were 0.5 eV off for Schottky and Frenkel pairs, nearly all in halides, and a like calculation of neutral oxygen vacancies was 0.8 eV off. All those tests but the oxygen vacancies' had VASP's energies for the supercells, and not our DFT code's. The cells weren't relaxed again in our DFT code, which would usually change the energies only slightly."}, "notes": ["Charges from +2 to −4 were calculated, in a supercell of 56 atoms whose images lie 11.2 Å apart. There, at one mean-value k-point, away from Γ, VASP relaxed 27 defect structures with PBEsol, and then, with r²SCAN, the best at each charge that the defect held. A relaxation stops, often at its first step in the second functional, once it is predicted to gain under 4 meV more in the first or 8 meV in the second, and that gain is counted. One that runs out of steps may have up to 50 meV left. The size correction (after Kumagai and Oba) uses a static permittivity of 6.3 to 7.9 by axis.", "The remaining notes are on the crystal's structure and ground state.", "The gap in r²SCAN is typically 20 to 30% too narrow, by our tests."], "caution": "Some of these results are doubtful; see the notes after them.", "values": {"host_band_gap_eV": 5.46, "stable_charges": [0], "further_charges_may_be_stable": true, "transition_levels": [], "formation_energy_with_fermi_level_at_valence_band_top_eV": {"0": 2.35}, "formation_energy_with_fermi_level_in_mid_gap_eV": 2.35, "growth_for_these_energies": {"favours_the_defect": "most", "chemical_potentials_from_elements_at_0_K_eV": {"Cl": -3.21, "N": -1.03}, "in_equilibrium_with": ["elemental C", "solid SrCl₂ from the Materials Project"]}, "opposite_growth": {"chemical_potentials_from_elements_at_0_K_eV": {"Cl": -3.99, "N": -1.03}, "in_equilibrium_with": ["N₂ gas at 1000 K and 1 bar", "solid SrCN₂ from the Materials Project", "solid Sr₂NCl from the Materials Project"], "adds_to_formation_energy_eV": 0.77}}, "structure": {"cell": {"a": 9.655, "b": 4.267, "c": 7.275, "beta": 97.98}, "sites": [["Sr", "4i", 0.3179, 0, 0.2284], ["C", "2a", 0, 0, 0], ["N", "4i", 0.1151, 0, 0.946], ["Cl", "4i", 0.37, 0, 0.6488]], "relaxed_in": "r²SCAN", "starting_structure": "a measured one from the Crystallography Open Database"}, "ground_state": {"method": "r²SCAN", "program": "our DFT code", "energy_above_hull_meV_per_atom": 0, "magnetic_order": "none"}, "notes_on_the_results": {"notes": ["Aligned by the mean electrostatic potential, HSE06's valence-band top lies 0.54 eV below r²SCAN's, and its conduction-band bottom 0.16 eV above r²SCAN's, whose gap is 4.76 eV with the supercell's settings. Unless it is said below, a deep level stays put while those edges move, so its depth changes by that edge's shift.", "The formation energies and levels are from single points in our DFT code with r²SCAN, at the same k-point, on the structures that VASP relaxed: the perfect cell's and the defect's at charges of +2, +1, 0, −1, −2, −3 and −4. The elements' energies are our DFT code's too, as the chemical potentials are. The structures, the spins, the orbitals that decide which states count and the relaxation that follows a capture are VASP's. So are r²SCAN's own gap and band edges above.", "At a charge of +2, it has 1 C at 1.60 Å, where N had 1 C at 1.23 Å. At a charge of 0, it has 5 Sr at 2.90 to 3.53 Å, 5 Cl at 3.04 to 3.53 Å and 1 C at 3.30 Å, where N had 1 C at 1.23 Å, 2 Sr at 2.61 Å and 1 Cl at 3.49 Å, and lies 2.7 Å off the site. At a charge of −1, with one unpaired electron and 64% of the atoms' spin on one N and one C, it has 5 Sr at 3.00 to 3.24 Å, 5 Cl at 3.07 to 3.57 Å, 1 C at 3.30 Å and 1 N at 3.60 Å, where N had 1 C at 1.23 Å and 2 Sr at 2.61 Å, and lies 3.0 Å off the site. At a charge of −2, with two unpaired electrons and 63% of the atoms' spin on one C and one N, it has 5 Sr at 3.04 to 3.12 Å, 5 Cl at 3.10 to 3.48 Å, 1 N at 3.41 Å and 1 C at 3.47 Å, where N had 1 C at 1.23 Å and 2 Sr at 2.61 Å, and lies 3.2 Å off the site, and one Sr atom has moved 0.7 Å towards the defect's site.", "The following capture's numbers are only for information, and aren't settled, since the energy of one of its two charges isn't. At a charge of −1 the defect can capture a hole from the valence-band top, which frees 4.49 eV. The atoms then move, by 5.2 amu^½ Å in mass-weighted distance, and give 1.08 eV to phonons, so the emission peaks at 3.41 eV. Of that relaxation, 0.35 eV is the correction for the cell's size, mostly for the ions' polarisation beyond it. The motion and its forces are only those within the cell. By the forces that set off that motion, the phonons' mean energy is 110 meV, and so the Huang–Rhys factor is 9.9. That makes the band 0.81 eV wide at half its height in the cold, and 0.82 eV at 300 K. The two states' parabolas cross 2.7 eV up, which is the classical barrier to capture without light. Any error in HSE06's gap passes into these energies.", "At a charge of 0, −2 and −4 at least one starting structure didn't settle, or rearranged the whole cell, and is left out.", "At a charge of +2, but for the move of the valence-band top to HSE06's, holes are bound hardly more deeply than in the perfect crystal, if at all, and may lie on the host. So that charge isn't counted. At a charge of −1, but for the move of the conduction-band bottom to HSE06's, electrons are bound hardly more deeply than in the perfect crystal, if at all, and may lie on the host. So that charge isn't counted. Whether a charge more positive than 0 is stable isn't known, since that turns on an energy that this method can't give. Whether a charge more negative than 0 is stable isn't known, since that turns on an energy that this method can't give.", "These numbers aren't settled, and are only for information. With the Fermi level at the valence-band top, the formation energy came out at 1.74 eV at a charge of +2, 2.40 eV at +1, 6.84 eV at −1, 11.99 eV at −2, 17.76 eV at −3 and 24.36 eV at −4. Counted from the valence-band top, the runs put the level (+2/0) at 0.30 eV, the level (0/−1) at 4.49 eV and the level (−1/−2) at 5.15 eV.", "Cl₂ and N₂ are taken as no richer than at 1000 K and 1 bar, and all else is at 0 K. The supercell's shape and volume were held, and the strain around this Cl reaches its images, so the formation energies may be too high or too low.", "Each charge's spin was chosen at a k-point that splits degenerate levels, and in PBEsol unless another came close there, so a higher one may be the true one. At a charge of 0, −1 and −2 it has moved so far that it is really an interstitial beside a vacancy. Only the nearest neighbours are listed, so longer bonds may be left out. HSE06 often makes so wide a gap too narrow, by a few tenths of an eV or, in the widest, by over 2 eV, so levels may lie further from one edge or both than is given, and one just inside the true gap may be missed. The edges' error also passes into the formation energies of charged states, and of those with a shallow or localised carrier."]}, "run_times": {"this_property": ["Our DFT code, r²SCAN single point (7 atoms, 72 k-points): 5 s on 4 vCPUs (AMD EPYC).", "Our DFT code, HSE06 single point with band energies (7 atoms, 36 k-points, bands at 3 k-points): 30 s on 16 vCPUs (Intel Xeon).", "Our DFT code, r²SCAN single point with band energies (7 atoms, 162 k-points, bands at 4 k-points): 5 s on 4 vCPUs (AMD EPYC).", "Our DFT code, r²SCAN DFPT Γ-point phonons, permittivity and Born charges with their ground state (7 atoms, 72 k-points, further k-points of its own for the field's response): 8 s on 16 vCPUs (AMD EPYC).", "pydefect, finite-size charge corrections, 33 runs: 2 to 4 s each on 4 vCPUs, summing to 86 s.", "Our DFT code, r²SCAN single point, 8 runs (56 atoms, 1 k-point): from 48 s (charged cell) to 1.7 min (spin-polarised, charged cell) on 4 vCPUs (Intel Xeon), summing to 9.5 min.", "Its runs, timed or not, include those on the perfect crystal, and any on an element, but not those behind its hull of competing phases."]}}